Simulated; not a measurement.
{"material": "amorphous Ti₀.₉Y₀.₁O₁.₉₅ on SiGe₃", "family": "amorphous insulators on silicon, germanium and other cubic channels", "design": {"channel": "SiGe3", "host": "Ti", "guest": "Y", "share": 0.1, "nitrogen": 0}, "what": "one periodic stack of amorphous Ti₀.₉Y₀.₁O₁.₉₅ and SiGe₃(001), with two interfaces", "formula": "Ti37Y4Ge64O96Si24", "method": "A stack is periodic, with two abrupt interfaces on SiGe₃(001), and has no native oxide, interlayer, hydrogen or fixed charge. The insulator has just enough extra anions to take the electrons of the faces' cut bonds. The channel is an unstrained, ordered cell of eight atoms, and not a random alloy. The insulator was melted and quenched between the faces by the learned potential PET-MAD, with every mass set to 25 u, under restraints that keep the channel whole, its back bonds free of anions, the anions apart and the film unpolarised. Then r²SCAN relaxed it for up to about eight steps at one k-point, with the channel's inner planes held, and lined up the two sides by the potentials at their atoms. The insulator's edges are medians over 6 cells of the glass alone, which PET-MAD quenched and r²SCAN relaxed. They are from PBE0 with 1/ε∞ of exact exchange, in one snapshot of PET-MAD's zero-point and 300 K vibrations. The channel's edges are HSE06's at r²SCAN's lattice, with the valence edge raised as spin–orbit coupling raises r²SCAN's. The code is our DFT code, but for the channel's lattice and spin–orbit shift and the glass's ε∞, which are VASP's.", "check_against_measurements": {"summary": "This method failed its check, against internal photoemission from one group on 12 channels and photoemission from seven groups on silicon. Between channels, a change in the insulator's conduction edge over the channel's valence edge was 0.68 eV off (root mean square), where 0.5 was allowed and predicting no change gives 0.70. A change of insulator was 0.69 eV off for electrons, against 0.64, and 0.87 for holes, against 0.92. Without silica, both were about twice as far off as predicting no change. Against internal photoemission, the conduction edges of insulators other than silica lay 0.5 eV too low on silicon, on average, and 0.5 eV too high on germanium. Barriers for holes were 0.7 eV too high on average, and Al₂O₃'s and HfO₂'s on silicon 0.9 to 2.3 eV too high. Nine of the alloy channels weren't compared, SiGe among them. The channel's gap, which the barrier for electrons subtracts, is unchecked, as are the density, the permittivity and the bonds.", "properties": {}}, "caveats": ["The potential feels no long-range field, and it sets where the ions near the interface end up, and so the interface's dipole. Melting eight pairs again in r²SCAN moved their mean barriers by up to 0.7 eV, and the standard errors leave that out.", "A stack has a gap if r²SCAN gives it over 0.3 eV at its one k-point. The others are averaged in, and the mean is unsound if they are the majority.", "By our own rule, a cell is partly crystallised if its cations' strongest Bragg peak is over half a perfect crystal's. Glassy ones have 0.15 to 0.4 of it, and some lie between.", "The hybrid's gaps of these glasses can miss those of real films by about 2 eV either way. Silica's is 9.9 eV against a measured 8.9 (Afanas'ev and Stesmans, 2000)."], "this_stack": {"electron_barrier_ev": 1.238, "hole_barrier_ev": 2.605, "r2scan_gap_at_one_k_point_ev": 0.306}, "mean_of_all_stacks": {"electron_barrier_ev": 0.884, "hole_barrier_ev": 2.958, "percent_with_a_gap": 100.0}, "partly_crystallised": false, "strongest_bragg_peak_of_the_cations": 0.201, "mean_atom_of_the_channel_faces": {"bonds_to_insulator_anions": 2.0, "bonds_to_insulator_cations": 0.0, "bonds_along_the_face": 0.0, "share_with_under_four_bonds": 0.062}, "largest_force_left_ev_angstrom": 0.09, "quench_ps": 14.1, "structure_from_learned_potential": {"lattice_angstrom": [[11.229, 0.0, 0.0], [0.0, 11.229, 0.0], [0.0, 0.0, 30.537]], "sites_fractional": [["Ge", 0.991, 0.9887, 0.4618], ["Ge", 0.2668, 0.2634, 0.4674], ["Ge", 0.9836, 0.4764, 0.4618], ["Ge", 0.2662, 0.7689, 0.4583], ["Ge", 0.4746, 0.9818, 0.4577], ["Ge", 0.763, 0.2712, 0.4581], ["Ge", 0.4788, 0.4758, 0.4497], ["Ge", 0.7672, 0.7761, 0.4597], ["Ge", 0.3623, 0.1231, 0.4141], ["Ge", 0.365, 0.6229, 0.4108], ["Ge", 0.868, 0.1194, 0.4147], ["Ge", 0.8697, 0.6203, 0.4163], ["Si", 0.1276, 0.3718, 0.4166], ["Si", 0.1247, 0.878, 0.413], ["Si", 0.6272, 0.3726, 0.4088], ["Si", 0.6243, 0.8792, 0.4134], ["Si", 0.2451, 0.9984, 0.3677], ["Si", 0.2429, 0.495, 0.3682], ["Si", 0.7457, 0.9984, 0.3679], ["Si", 0.7487, 0.5004, 0.3676], ["Ge", 0.0007, 0.2479, 0.3705], ["Ge", 0.9996, 0.7467, 0.3699], ["Ge", 0.4977, 0.2444, 0.3682], ["Ge", 0.5009, 0.7493, 0.3688], ["Ge", 0.1264, 0.1236, 0.3218], ["Ge", 0.3736, 0.3764, 0.3218], ["Ge", 0.1264, 0.6236, 0.3218], ["Ge", 0.3736, 0.8764, 0.3218], ["Ge", 0.6264, 0.1236, 0.3218], ["Ge", 0.8736, 0.3764, 0.3218], ["Ge", 0.6264, 0.6236, 0.3218], ["Ge", 0.8736, 0.8764, 0.3218], ["Ge", 0.0014, 0.9986, 0.2748], ["Ge", 0.2486, 0.2514, 0.2748], ["Ge", 0.0014, 0.4986, 0.2748], ["Ge", 0.2486, 0.7514, 0.2748], ["Ge", 0.5014, 0.9986, 0.2748], ["Ge", 0.7486, 0.2514, 0.2748], ["Ge", 0.5014, 0.4986, 0.2748], ["Ge", 0.7486, 0.7514, 0.2748], ["Ge", 0.3736, 0.1236, 0.2288], ["Ge", 0.3736, 0.6236, 0.2288], ["Ge", 0.8736, 0.1236, 0.2288], ["Ge", 0.8736, 0.6236, 0.2288], ["Si", 0.1264, 0.3764, 0.2288], ["Si", 0.1264, 0.8764, 0.2288], ["Si", 0.6264, 0.3764, 0.2288], ["Si", 0.6264, 0.8764, 0.2288], ["Si", 0.2486, 0.9986, 0.1839], ["Si", 0.2486, 0.4986, 0.1839], ["Si", 0.7486, 0.9986, 0.1839], ["Si", 0.7486, 0.4986, 0.1839], ["Ge", 0.0014, 0.2514, 0.1839], ["Ge", 0.0014, 0.7514, 0.1839], ["Ge", 0.5014, 0.2514, 0.1839], ["Ge", 0.5014, 0.7514, 0.1839], ["Ge", 0.1264, 0.1236, 0.1379], ["Ge", 0.3736, 0.3764, 0.1379], ["Ge", 0.1264, 0.6236, 0.1379], ["Ge", 0.3736, 0.8764, 0.1379], ["Ge", 0.6264, 0.1236, 0.1379], ["Ge", 0.8736, 0.3764, 0.1379], ["Ge", 0.6264, 0.6236, 0.1379], ["Ge", 0.8736, 0.8764, 0.1379], ["Ge", 0.0077, 0.9915, 0.0922], ["Ge", 0.2473, 0.2551, 0.0918], ["Ge", 0.0024, 0.4968, 0.0889], ["Ge", 0.2568, 0.7458, 0.0894], ["Ge", 0.5016, 0.0028, 0.0893], ["Ge", 0.7504, 0.2497, 0.0888], ["Ge", 0.4979, 0.5011, 0.0896], ["Ge", 0.752, 0.7545, 0.0878], ["Ge", 0.3697, 0.1297, 0.046], ["Ge", 0.3697, 0.6163, 0.0385], ["Ge", 0.8841, 0.1154, 0.0473], ["Ge", 0.8721, 0.6161, 0.0405], ["Si", 0.144, 0.3884, 0.044], ["Si", 0.1383, 0.8766, 0.0454], ["Si", 0.6248, 0.3808, 0.0446], ["Si", 0.6365, 0.8943, 0.0426], ["Si", 0.2326, 0.0251, 0.0005], ["Si", 0.2525, 0.4971, 0.9817], ["Si", 0.779, 0.9982, 0.9941], ["Si", 0.7125, 0.5243, 0.9967], ["Ge", 0.0309, 0.2329, 0.0065], ["Ge", 0.036, 0.7241, 0.0022], ["Ge", 0.4821, 0.2692, 0.9997], ["Ge", 0.5193, 0.7509, 0.002], ["Ti", 0.3807, 0.8994, 0.9132], ["Ti", 0.9971, 0.7742, 0.6356], ["O", 0.3986, 0.875, 0.7883], ["O", 0.5179, 0.563, 0.5754], ["O", 0.4857, 0.3168, 0.5558], ["O", 0.3888, 0.3792, 0.9716], ["Ti", 0.7322, 0.1567, 0.8119], ["Ti", 0.971, 0.6061, 0.7389], ["O", 0.6003, 0.691, 0.6672], ["Ti", 0.8747, 0.159, 0.9142], ["Ti", 0.5678, 0.1731, 0.8978], ["O", 0.3034, 0.553, 0.9325], ["Ti", 0.5946, 0.5673, 0.6324], ["Ti", 0.1452, 0.6096, 0.5475], ["O", 0.0409, 0.256, 0.6516], ["O", 0.3795, 0.4646, 0.8659], ["O", 0.6015, 0.1698, 0.6613], ["O", 0.2078, 0.7085, 0.5062], ["O", 0.452, 0.244, 0.7208], ["Y", 0.6375, 0.7897, 0.8874], ["O", 0.7522, 0.6793, 0.8252], ["O", 0.8437, 0.0532, 0.8031], ["Ti", 0.1356, 0.6647, 0.914], ["Ti", 0.8185, 0.4683, 0.5901], ["Ti", 0.7818, 0.4239, 0.7035], ["O", 0.4646, 0.4599, 0.6439], ["O", 0.9573, 0.7524, 0.7691], ["O", 0.0045, 0.7337, 0.8676], ["Ti", 0.4937, 0.9867, 0.8311], ["O", 0.6501, 0.1136, 0.5872], ["Y", 0.3375, 0.3951, 0.695], ["Ti", 0.912, 0.8681, 0.9115], ["O", 0.1276, 0.6109, 0.7599], ["Y", 0.1386, 0.8192, 0.7238], ["O", 0.7996, 0.6814, 0.9116], ["O", 0.0413, 0.5265, 0.5117], ["O", 0.8081, 0.8841, 0.87], ["O", 0.7932, 0.4659, 0.863], ["O", 0.4131, 0.0903, 0.5868], ["Ti", 0.6542, 0.4744, 0.8961], ["O", 0.4467, 0.7915, 0.8677], ["Ti", 0.7039, 0.8222, 0.6664], ["O", 0.3301, 0.3224, 0.8009], ["O", 0.8881, 0.8709, 0.4732], ["O", 0.6545, 0.1295, 0.7573], ["O", 0.2389, 0.2089, 0.5203], ["Ti", 0.0941, 0.6721, 0.8152], ["Ti", 0.674, 0.5845, 0.784], ["O", 0.0288, 0.2952, 0.7793], ["O", 0.9549, 0.2815, 0.8707], ["O", 0.1549, 0.0936, 0.6077], ["O", 0.1906, 0.3159, 0.8746], ["Ti", 0.3271, 0.3689, 0.909], ["O", 0.7401, 0.1678, 0.8793], ["O", 0.182, 0.4746, 0.6678], ["O", 0.83, 0.8854, 0.9664], ["Ti", 0.0448, 0.4152, 0.6552], ["O", 0.7467, 0.8664, 0.7186], ["O", 0.0139, 0.6844, 0.6869], ["O", 0.9526, 0.4527, 0.705], ["O", 0.5998, 0.9219, 0.6379], ["O", 0.0125, 0.5196, 0.9042], ["O", 0.6289, 0.6393, 0.9889], ["O", 0.0341, 0.7757, 0.946], ["O", 0.1938, 0.6139, 0.8577], ["Ti", 0.5105, 0.0514, 0.6347], ["O", 0.5794, 0.476, 0.8132], ["O", 0.7812, 0.2633, 0.6885], ["O", 0.7227, 0.6137, 0.5932], ["O", 0.0751, 0.7092, 0.5878], ["Ti", 0.0327, 0.0916, 0.6516], ["O", 0.8829, 0.0788, 0.6305], ["O", 0.9682, 0.2715, 0.9526], ["O", 0.7998, 0.5659, 0.7442], ["Ti", 0.3792, 0.6428, 0.8786], ["O", 0.3004, 0.9724, 0.9583], ["O", 0.3793, 0.6322, 0.8151], ["O", 0.7751, 0.1097, 0.9599], ["O", 0.565, 0.138, 0.8342], ["O", 0.6207, 0.9004, 0.8199], ["Ti", 0.3513, 0.113, 0.7295], ["O", 0.2661, 0.7656, 0.9113], ["Ti", 0.2905, 0.205, 0.836], ["Ti", 0.8741, 0.6098, 0.8687], ["Ti", 0.7582, 0.1829, 0.6298], ["Ti", 0.5688, 0.1783, 0.5416], ["O", 0.7939, 0.3062, 0.5964], ["Ti", 0.4189, 0.4675, 0.8023], ["Ti", 0.0576, 0.3659, 0.9101], ["O", 0.8404, 0.8003, 0.6331], ["O", 0.1607, 0.1132, 0.8134], ["Y", 0.7967, 0.8685, 0.7882], ["O", 0.7941, 0.3059, 0.797], ["O", 0.5584, 0.5511, 0.4892], ["O", 0.578, 0.6908, 0.7599], ["O", 0.7079, 0.7347, 0.5101], ["O", 0.0699, 0.9048, 0.6588], ["O", 0.9689, 0.5357, 0.8125], ["O", 0.4989, 0.8145, 0.9491], ["Ti", 0.4132, 0.7212, 0.763], ["O", 0.3807, 0.0929, 0.7918], ["O", 0.9618, 0.0266, 0.9089], ["Ti", 0.6197, 0.2371, 0.7183], ["O", 0.731, 0.4738, 0.6504], ["O", 0.6405, 0.3994, 0.7317], ["O", 0.6871, 0.2322, 0.5057], ["O", 0.972, 0.4856, 0.6059], ["O", 0.729, 0.4573, 0.9507], ["O", 0.316, 0.7477, 0.7195], ["Ti", 0.2709, 0.1742, 0.5808], ["Ti", 0.4005, 0.431, 0.5858], ["O", 0.5249, 0.9942, 0.8952], ["O", 0.3193, 0.9871, 0.861], ["O", 0.398, 0.5154, 0.7465], ["O", 0.7704, 0.4833, 0.5324], ["O", 0.5769, 0.34, 0.8939], ["O", 0.2255, 0.2225, 0.7215], ["O", 0.4041, 0.036, 0.6814], ["O", 0.3789, 0.3739, 0.4748], ["O", 0.2141, 0.0002, 0.744], ["O", 0.5403, 0.1804, 0.9571], ["O", 0.2696, 0.5145, 0.5642], ["O", 0.3877, 0.2198, 0.8874], ["O", 0.5164, 0.0619, 0.5038], ["O", 0.1627, 0.8238, 0.8013], ["Ti", 0.6538, 0.5956, 0.5351], ["O", 0.894, 0.3498, 0.473], ["Ti", 0.0997, 0.162, 0.7546], ["O", 0.3778, 0.8686, 0.4773], ["Ti", 0.2534, 0.9587, 0.8043], ["O", 0.1398, 0.6082, 0.9791], ["O", 0.55, 0.6036, 0.8936], ["O", 0.3028, 0.3069, 0.6127], ["Ti", 0.929, 0.3662, 0.8178], ["O", 0.1329, 0.1215, 0.9856], ["O", 0.181, 0.3869, 0.9513], ["O", 0.0116, 0.0901, 0.7144]]}, "structure_after_r2scan": {"lattice_angstrom": [[11.229, 0.0, 0.0], [0.0, 11.229, 0.0], [0.0, 0.0, 30.537]], "sites_fractional": [["Ge", 0.9966, 0.9877, 0.4765], ["Ge", 0.2671, 0.2667, 0.4662], ["Ge", 0.9821, 0.4781, 0.4619], ["Ge", 0.2645, 0.7771, 0.4577], ["Ge", 0.4765, 0.9851, 0.4582], ["Ge", 0.7686, 0.2681, 0.4576], ["Ge", 0.4798, 0.475, 0.4492], ["Ge", 0.7687, 0.7813, 0.4607], ["Ge", 0.3631, 0.1241, 0.4139], ["Ge", 0.3665, 0.6268, 0.4106], ["Ge", 0.8835, 0.1105, 0.4161], ["Ge", 0.8689, 0.6238, 0.4171], ["Si", 0.1267, 0.3752, 0.4165], ["Si", 0.1175, 0.8878, 0.4139], ["Si", 0.6299, 0.3712, 0.4085], ["Si", 0.6275, 0.8838, 0.4138], ["Si", 0.2446, 0.9978, 0.368], ["Si", 0.2443, 0.4969, 0.3686], ["Si", 0.7504, 0.0039, 0.3688], ["Si", 0.7503, 0.5017, 0.3681], ["Ge", 0.0011, 0.2486, 0.3707], ["Ge", 0.0016, 0.7495, 0.3708], ["Ge", 0.4982, 0.2452, 0.3683], ["Ge", 0.5036, 0.7527, 0.3692], ["Ge", 0.1264, 0.1236, 0.3218], ["Ge", 0.3736, 0.3764, 0.3218], ["Ge", 0.1264, 0.6236, 0.3218], ["Ge", 0.3736, 0.8764, 0.3218], ["Ge", 0.6264, 0.1236, 0.3218], ["Ge", 0.8736, 0.3764, 0.3218], ["Ge", 0.6264, 0.6236, 0.3218], ["Ge", 0.8736, 0.8764, 0.3218], ["Ge", 0.0014, 0.9986, 0.2748], ["Ge", 0.2486, 0.2514, 0.2748], ["Ge", 0.0014, 0.4986, 0.2748], ["Ge", 0.2486, 0.7514, 0.2748], ["Ge", 0.5014, 0.9986, 0.2748], ["Ge", 0.7486, 0.2514, 0.2748], ["Ge", 0.5014, 0.4986, 0.2748], ["Ge", 0.7486, 0.7514, 0.2748], ["Ge", 0.3736, 0.1236, 0.2288], ["Ge", 0.3736, 0.6236, 0.2288], ["Ge", 0.8736, 0.1236, 0.2288], ["Ge", 0.8736, 0.6236, 0.2288], ["Si", 0.1264, 0.3764, 0.2288], ["Si", 0.1264, 0.8764, 0.2288], ["Si", 0.6264, 0.3764, 0.2288], ["Si", 0.6264, 0.8764, 0.2288], ["Si", 0.2486, 0.9986, 0.1839], ["Si", 0.2486, 0.4986, 0.1839], ["Si", 0.7486, 0.9986, 0.1839], ["Si", 0.7486, 0.4986, 0.1839], ["Ge", 0.0014, 0.2514, 0.1839], ["Ge", 0.0014, 0.7514, 0.1839], ["Ge", 0.5014, 0.2514, 0.1839], ["Ge", 0.5014, 0.7514, 0.1839], ["Ge", 0.1264, 0.1236, 0.1379], ["Ge", 0.3736, 0.3764, 0.1379], ["Ge", 0.1264, 0.6236, 0.1379], ["Ge", 0.3736, 0.8764, 0.1379], ["Ge", 0.6264, 0.1236, 0.1379], ["Ge", 0.8736, 0.3764, 0.1379], ["Ge", 0.6264, 0.6236, 0.1379], ["Ge", 0.8736, 0.8764, 0.1379], ["Ge", 0.0068, 0.9917, 0.0929], ["Ge", 0.2487, 0.2548, 0.0914], ["Ge", 0.0002, 0.4986, 0.0903], ["Ge", 0.2557, 0.7437, 0.0901], ["Ge", 0.5014, 0.0017, 0.0903], ["Ge", 0.7525, 0.2456, 0.0901], ["Ge", 0.4978, 0.4972, 0.0898], ["Ge", 0.7501, 0.7563, 0.0885], ["Ge", 0.3725, 0.127, 0.0455], ["Ge", 0.367, 0.6125, 0.0391], ["Ge", 0.8781, 0.107, 0.0463], ["Ge", 0.8694, 0.6189, 0.0418], ["Si", 0.1359, 0.3872, 0.0447], ["Si", 0.1363, 0.8755, 0.0466], ["Si", 0.6262, 0.3724, 0.0459], ["Si", 0.6308, 0.8912, 0.0419], ["Si", 0.2295, 0.0234, 0.0027], ["Si", 0.2328, 0.5113, 0.9847], ["Si", 0.7682, 0.9938, 0.9913], ["Si", 0.7114, 0.521, 0.0012], ["Ge", 0.0249, 0.2294, 0.0092], ["Ge", 0.0267, 0.7311, 0.0036], ["Ge", 0.4986, 0.252, 0.9986], ["Ge", 0.5138, 0.7446, 0.0043], ["Ti", 0.3674, 0.8931, 0.9144], ["Ti", 0.9934, 0.7885, 0.633], ["O", 0.3855, 0.8679, 0.79], ["O", 0.5131, 0.5729, 0.5741], ["O", 0.484, 0.3243, 0.5558], ["O", 0.4142, 0.3553, 0.9676], ["Ti", 0.7268, 0.1523, 0.8119], ["Ti", 0.9633, 0.6172, 0.7352], ["O", 0.5954, 0.7003, 0.6637], ["Ti", 0.8731, 0.161, 0.9135], ["Ti", 0.5656, 0.1872, 0.897], ["O", 0.3092, 0.5482, 0.9384], ["Ti", 0.5902, 0.5749, 0.6297], ["Ti", 0.1423, 0.6188, 0.5463], ["O", 0.0426, 0.2676, 0.6527], ["O", 0.3686, 0.4628, 0.8683], ["O", 0.5979, 0.1849, 0.6618], ["O", 0.2064, 0.7187, 0.5064], ["O", 0.4518, 0.2587, 0.7238], ["Y", 0.6196, 0.7882, 0.8918], ["O", 0.7294, 0.6642, 0.8158], ["O", 0.8283, 0.0399, 0.8029], ["Ti", 0.1115, 0.6659, 0.9121], ["Ti", 0.817, 0.4773, 0.587], ["Ti", 0.7843, 0.4339, 0.6995], ["O", 0.4614, 0.4669, 0.6424], ["O", 0.9436, 0.7523, 0.7709], ["O", 0.9897, 0.7282, 0.8694], ["Ti", 0.4849, 0.9785, 0.8334], ["O", 0.6448, 0.1263, 0.5879], ["Y", 0.3328, 0.4007, 0.6927], ["Ti", 0.9036, 0.8682, 0.908], ["O", 0.1156, 0.6139, 0.7596], ["Y", 0.1312, 0.8347, 0.7224], ["O", 0.7634, 0.6485, 0.9065], ["O", 0.0399, 0.5322, 0.5116], ["O", 0.8005, 0.8522, 0.8657], ["O", 0.7883, 0.465, 0.8613], ["O", 0.4076, 0.0998, 0.5878], ["Ti", 0.6653, 0.4901, 0.9025], ["O", 0.4307, 0.7853, 0.8698], ["Ti", 0.6983, 0.8309, 0.662], ["O", 0.3171, 0.3182, 0.8045], ["O", 0.8886, 0.869, 0.4783], ["O", 0.6468, 0.1376, 0.7567], ["O", 0.2375, 0.2161, 0.5198], ["Ti", 0.0835, 0.6765, 0.8139], ["Ti", 0.6492, 0.5658, 0.7728], ["O", 0.0258, 0.3019, 0.7812], ["O", 0.9542, 0.285, 0.8723], ["O", 0.1509, 0.1052, 0.6077], ["O", 0.1922, 0.2991, 0.8818], ["Ti", 0.329, 0.3689, 0.9156], ["O", 0.7427, 0.1692, 0.8791], ["O", 0.1807, 0.4884, 0.6663], ["O", 0.7975, 0.8835, 0.9576], ["Ti", 0.0461, 0.4269, 0.6517], ["O", 0.7367, 0.8699, 0.715], ["O", 0.0073, 0.7011, 0.6854], ["O", 0.9521, 0.4638, 0.701], ["O", 0.5932, 0.9334, 0.6362], ["O", 0.0283, 0.5138, 0.9091], ["O", 0.6235, 0.6317, 0.991], ["O", 0.0117, 0.778, 0.9472], ["O", 0.1816, 0.6204, 0.8572], ["Ti", 0.5067, 0.0652, 0.6347], ["O", 0.5622, 0.468, 0.809], ["O", 0.7796, 0.2728, 0.6892], ["O", 0.7208, 0.6211, 0.5915], ["O", 0.0738, 0.7199, 0.5871], ["Ti", 0.0304, 0.1028, 0.6521], ["O", 0.8785, 0.0908, 0.6321], ["O", 0.9695, 0.268, 0.9543], ["O", 0.7959, 0.5742, 0.7394], ["Ti", 0.368, 0.6351, 0.8824], ["O", 0.2927, 0.9731, 0.9593], ["O", 0.3706, 0.6297, 0.817], ["O", 0.7827, 0.1123, 0.961], ["O", 0.5677, 0.1268, 0.8365], ["O", 0.6058, 0.8849, 0.8212], ["Ti", 0.3529, 0.1221, 0.7323], ["O", 0.2518, 0.7587, 0.9149], ["Ti", 0.2851, 0.2009, 0.8401], ["Ti", 0.8436, 0.6208, 0.8561], ["Ti", 0.7542, 0.1943, 0.6295], ["Ti", 0.5676, 0.1868, 0.5403], ["O", 0.797, 0.3151, 0.5958], ["Ti", 0.4019, 0.4663, 0.804], ["Ti", 0.0614, 0.3599, 0.9133], ["O", 0.8371, 0.8137, 0.6293], ["O", 0.1565, 0.1153, 0.8131], ["Y", 0.7735, 0.8591, 0.7851], ["O", 0.7912, 0.3016, 0.7979], ["O", 0.5552, 0.5523, 0.4891], ["O", 0.5591, 0.684, 0.7533], ["O", 0.6978, 0.745, 0.51], ["O", 0.0654, 0.9179, 0.6573], ["O", 0.96, 0.5381, 0.8149], ["O", 0.4855, 0.8065, 0.9517], ["Ti", 0.3968, 0.7121, 0.7627], ["O", 0.3816, 0.0908, 0.7936], ["O", 0.952, 0.0223, 0.9043], ["Ti", 0.6173, 0.2495, 0.7191], ["O", 0.7248, 0.4788, 0.6476], ["O", 0.6418, 0.4173, 0.7314], ["O", 0.6882, 0.2374, 0.5057], ["O", 0.9703, 0.4979, 0.6033], ["O", 0.7364, 0.4519, 0.956], ["O", 0.3008, 0.7505, 0.7199], ["Ti", 0.267, 0.1834, 0.58], ["Ti", 0.3972, 0.4395, 0.5843], ["O", 0.5138, 0.9793, 0.8958], ["O", 0.3074, 0.9871, 0.8619], ["O", 0.3778, 0.5171, 0.7477], ["O", 0.7701, 0.4935, 0.5299], ["O", 0.5901, 0.3458, 0.8966], ["O", 0.2271, 0.2325, 0.723], ["O", 0.4062, 0.0512, 0.6831], ["O", 0.3799, 0.3752, 0.4749], ["O", 0.2172, 0.0076, 0.744], ["O", 0.5561, 0.1589, 0.9568], ["O", 0.2653, 0.5242, 0.5641], ["O", 0.3956, 0.2211, 0.8883], ["O", 0.5113, 0.0675, 0.5051], ["O", 0.1475, 0.8301, 0.8005], ["Ti", 0.6496, 0.6042, 0.5335], ["O", 0.8953, 0.3503, 0.4741], ["Ti", 0.1005, 0.1732, 0.7556], ["O", 0.3796, 0.8714, 0.4772], ["Ti", 0.2481, 0.9586, 0.8042], ["O", 0.127, 0.6164, 0.9796], ["O", 0.5379, 0.5991, 0.8959], ["O", 0.2978, 0.317, 0.6118], ["Ti", 0.9211, 0.3687, 0.8202], ["O", 0.129, 0.1198, 0.9893], ["O", 0.1866, 0.3861, 0.9564], ["O", 0.0144, 0.0983, 0.7147]]}, "definitions": "The barrier for holes is the channel's valence edge less the insulator's, and that for electrons is the insulator's conduction edge less the channel's. By our own rule, the glass's valence edge passes over one filled level for every 20 anions, which in oxides usually puts it 0.2 to 0.7 eV under the highest, and with nitrogen can put it further. Its conduction edge passes over up to as many empty levels that are spread over fewer than ten atoms.", "run_times": ["r²SCAN and HSE06 on the channel's crystal in our DFT code (8 atoms): 227 s on 16 vCPUs (AMD EPYC).", "melt, quench and vibrations of the glass with PET-MAD, 6 runs (106 atoms): 1,101 to 1,842 s each on 4 vCPUs (AMD EPYC, Intel Xeon).", "r²SCAN relaxation of the glass in our DFT code, 6 runs (106 atoms): 194 to 820 s each on 16 vCPUs (Intel Xeon).", "levels of the glass in our DFT code, once with HSE06 and twice with dielectric-dependent PBE0, 6 runs (106 atoms): 251 to 844 s each on 16 vCPUs (AMD EPYC, Intel Xeon).", "melt and quench of the insulator on the channel with PET-MAD, 10 runs (225 atoms): 812 to 1,504 s each on 16 vCPUs (AMD EPYC, Intel Xeon).", "r²SCAN relaxation of the stack in our DFT code, 10 runs (225 atoms): 201 to 910 s each on 16 vCPUs (AMD EPYC, Intel Xeon)."]}